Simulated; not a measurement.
{"formula": "BeB2C2", "space_group": "Pmmn", "property": "electric field gradients and quadrupole couplings", "method": {"name": "r²SCAN", "program": "dft", "known_error": "In our tests on 74 crystals, 83 quadrupole couplings of various elements lay typically 10% from the measured ones, and within 25% four times in five, though small ones can be far off."}, "notes": ["The gradients are for atoms at rest. Vzz is the tensor's principal value of largest size. A coupling is the size of eQVzz/h, for the isotope's tabulated quadrupole moment Q (Stone, IAEA, INDC(NDS)-0833, 2021). A site's number counts its element's sites in the structure's order."], "caution": "The crystal's structure or ground state is in some doubt; see the notes after the results.", "values": {"sites": {"Be": {"Vzz_1e21_V_per_m2": -0.125, "asymmetry": 0.07, "isotope": "9Be", "quadrupole_coupling_size_MHz": 0.16, "highest_NQR_line_MHz": 0.08}, "B1": {"Vzz_1e21_V_per_m2": 2.8, "asymmetry": 0.04, "Vzz_axis": "along b", "isotope": "11B", "quadrupole_coupling_size_MHz": 2.75, "highest_NQR_line_MHz": 1.38}, "B2": {"Vzz_1e21_V_per_m2": 3.84, "asymmetry": 0.11, "Vzz_axis": "along b", "isotope": "11B", "quadrupole_coupling_size_MHz": 3.77, "highest_NQR_line_MHz": 1.89}, "B3": {"Vzz_1e21_V_per_m2": 2.78, "asymmetry": 0.15, "Vzz_axis": "along b", "isotope": "11B", "quadrupole_coupling_size_MHz": 2.73, "highest_NQR_line_MHz": 1.37}, "C1": {"Vzz_1e21_V_per_m2": 3.76, "asymmetry": 0.22}, "C2": {"Vzz_1e21_V_per_m2": 1.93, "asymmetry": 0.06}, "C3": {"Vzz_1e21_V_per_m2": 3.43, "asymmetry": 0.13}}}, "structure": {"origin_choice": 2, "cell": {"a": 5.414, "b": 6.134, "c": 4.684}, "sites": [["Be", "4e", 0.25, 0.0465, 0.182], ["B", "2a", 0.25, 0.25, 0.5204], ["B", "2b", 0.25, 0.75, 0.5021], ["B", "4f", 0.5017, 0.25, 0.007], ["C", "2a", 0.25, 0.25, 0.8547], ["C", "2b", 0.25, 0.75, 0.1671], ["C", "4f", 0.0071, 0.25, 0.3384]], "relaxed_in": "r²SCAN", "starting_structure": "a calculated one from the Materials Project"}, "ground_state": {"method": "r²SCAN", "program": "dft", "energy_above_hull_meV_per_atom": 12, "magnetic_order": "none"}, "notes_on_the_results": {"notes": ["By Löwdin's projections, B1's p orbital along the axis of Vzz holds 0.56 electrons, and the two across it 0.81 each on average; B2's p orbital along the axis of Vzz holds 0.41 electrons, and the two across it 0.81 each on average; B3's p orbital along the axis of Vzz holds 0.60 electrons, and the two across it 0.81 each on average. These counts move charge from anions to cations, so they compare only between sites with like neighbours, and to about 0.03 electron. In our tests such counts followed large changes of a gradient, but not always those of about 10%.", "The remaining notes are on the crystal's structure and ground state.", "In r²SCAN, a gap as narrow as this crystal's is often half the real one, or less."]}, "run_times": {"this_property": ["r²SCAN single point with electric field gradients (20 atoms, 240 k-points): 7 s on 4 vCPUs (AMD EPYC).", "r²SCAN single point (20 atoms, 240 k-points): 12 s on 4 vCPUs (AMD EPYC).", "Together these used 76 vCPU-seconds."]}}